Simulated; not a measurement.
{"material": "A free film of polar orthorhombic (Pca2₁) HfO2 with (001) faces, 6 layers of cations thick, at its crystal's own lattice, with 1 × (F⁻ added on the polarisation's positive face and O replaced by F on its negative one) in the cell", "series": ["A free film of polar orthorhombic (Pca2₁) HfO2 with (001) faces, 6 layers of cations thick, at its crystal's own lattice. What changes is what cancels the polarisation's bound charge.", "A free film of a compound in the phase polar orthorhombic (Pca2₁) with (001) faces, 6 layers of cations thick, at its crystal's own lattice, with 1 × (F⁻ added on the polarisation's positive face and O replaced by F on its negative one) in the cell. What changes is the compound.", "A free film of polar orthorhombic (Pca2₁) HfO2 with (001) faces, at its crystal's own lattice, with 1 × (F⁻ added on the polarisation's positive face and O replaced by F on its negative one) in the cell. What changes is the thickness.", "A free film of polar orthorhombic (Pca2₁) HfO2 with (001) faces, 6 layers of cations thick, at its crystal's own lattice, with n × (F⁻ added on the polarisation's positive face and O replaced by F on its negative one) in the cell. What changes is the number n."], "method": "Plane-wave PAW DFT in VASP 6.6.1, with static nuclei and a 600 eV cutoff, on a neutral periodic film of Hf12O23F2 with 14 Å of vacuum and a dipole correction. It was cut from the crystal's r²SCAN+rVV10 structure (indexed on a cell of 5.225, 5.015 and 5.038 Å at 90.0°, 90.0° and 90.0°), with a face of 5.015 × 5.225 Å at 90.0°. Energies are on a 2×2 k-mesh that is shifted off Γ. Levels are on a 2×2 one with Γ, which can miss a band's edge, and so are HSE06's energies, as differences from r²SCAN+rVV10's. One-shot HSE06 is HSE06's energy and levels on r²SCAN+rVV10's orbitals, without self-consistency. There is no vibrational energy, substrate or electrode. The learned potential PET-MAD, with an electrostatic term of ours, relaxed 768 arrangements of a face on 1 cut of the crystal, with the inside held, and then 16 whole films. It also relaxed 1 start made from the forms that like films take at another thickness or strain, in a smaller cell or in a like compound. With steps from PET-MAD, r²SCAN+rVV10 relaxed 1 structure. No larger cell was searched, and no other phase unless this film or a like one fell into it. Every atom was free, with no symmetry. The other functionals' values are single points on that structure and on its crystal's. By our own marks, a film keeps its phase if at most a twentieth of its middle layers' bonds break, as few are new, and as vectors they lie within 0.35 Å of the crystal's on average. A bond that moves by over 1.2 Å counts as broken.", "known_errors": ["We have no measured energy for this sort of ending.", "The crystals' ionisation energies in HSE06, one-shot or self-consistent, against 9 from photoemission on oxides and GaN: 7% off on average (our mark is 10%), and 3 are too large in size; the changes between them are 71% off (mark 50%), and 24 of 27 go the right way. This missed our marks.", "A search with twice the effort, from another seed, found a lower form, by over 0.02 J/m², in 3 of 34 films with an ending or moved ions that keep their phase. The largest gain was 0.09 J/m², or 8% of their mean surface energy.", "The records give the forms so found, but a film with no such start may have missed as much.", "In PBEsol, Quantum ESPRESSO's energies for each area differ from VASP's by 1.1% on average, in 82 of our bare films.", "On average over the 348 of our bare HfO2 films that had both, one-shot HSE06 differs from self-consistent HSE06 by 0.3% in the energy for each area, +0.05 eV (+0.6%) in the ionisation energy and +0.13 eV (+2.5%) in the gap.", "Another code, our DFT code, with its own PAW files, puts the polar, antipolar and tetragonal crystals' r²SCAN+rVV10 energies over the monoclinic's within 2.1 meV per cation of VASP's, and within 3.5%."], "doubts": ["Some of these results are doubtful; see the notes after them."], "thickness_at_the_crystal's_density_nm": 1.51, "r²SCAN+rVV10_phase": "Of the 42 bonds that its middle has as cut, it has broken 0, and it has made 0 new. As vectors they lie 0.06 Å from the crystal's. The coordination there is 6.8. So it keeps its phase.", "energies": {"about": "The film's energy over that of its crystal and the gases, for the area of its two faces, so it's their mean. The cell takes up 2 HF and gives off 1 H2O, as free molecules at 0 K.", "surface_energy_J_per_m2": {"r²SCAN+rVV10": 1.374, "r²SCAN": 1.154, "PBEsol": 1.111, "LDA": 1.247, "one-shot HSE06": 1.079, "HSE06": 1.075, "spread_as_percent_of_the_main_value": 22}, "the_compound's_usual_phase": "monoclinic (P2₁/c)", "the_film's_energy_over_that_phase's_crystal_and_the_gases_meV_per_cation": {"r²SCAN+rVV10": 419.4, "r²SCAN": 376.1, "PBEsol": 362.8, "LDA": 388.6, "one-shot HSE06": 365.9, "HSE06": 365.5}, "its_own_crystal's_part_of_that_meV_per_cation": {"r²SCAN+rVV10": 44.8, "r²SCAN": 61.7, "PBEsol": 60.0, "LDA": 48.6, "one-shot HSE06": 71.9, "HSE06": 72.4}, "energy_of_the_change_from_the_bare_film_eV": {"for": "each pair of charges", "r²SCAN+rVV10": -1.688, "r²SCAN": -1.36, "PBEsol": -1.265, "LDA": -1.844, "one-shot HSE06": -0.994, "HSE06": -0.984, "methods_agree_on_the_sign": "yes"}}, "r²SCAN+rVV10_stress": {"about": "The film's stress beyond its crystal's, as the mean of its two faces. It's positive where a face would shrink, and x is along the cell's first axis.", "surface_stress_N_per_m": {"xx": 1.92, "yy": -0.59, "xy": 2.57}}, "r²SCAN+rVV10_polarisation": {"the_crystal's_bound_charge_by_formal_charges": "0.91 e on each face of the cell (56 μC/cm²), positive on the bottom", "opposite_charge_of_the_moved_ions_e": 1, "cations'_mean_shift_against_the_anions_along_x_y_and_the_normal_A": {"in_the_crystal": [0.0, 0.0, -0.287], "in_the_film's_middle": [0.0, -0.001, -0.319]}, "about_that_shift": "The film's is the crystal's, plus the mean change in each middle cation's offset from the centre of the 8 anions that are its nearest in the unstrained crystal.", "that_shift_in_the_middle_along_the_crystal's_as_percent_of_it": 111}, "levels_eV": {"the_top's_vacuum_over_the_bottom's": {"r²SCAN+rVV10": 0.99, "r²SCAN": 0.99, "PBEsol": 0.93, "LDA": 0.94, "HSE06": 0.93}, "about_the_edges": "Against the vacuum beside each face. The film's own edges are its last filled and first empty levels, wherever in the film they lie. The crystal's edges are those of the bulk, placed by the mean potential at the middle layers' cations, so they leave out surface states and confinement.", "the_film's_own_edges": {"r²SCAN+rVV10": {"top": {"ionisation_energy": 7.39, "electron_affinity": 3.39}, "bottom": {"ionisation_energy": 6.41, "electron_affinity": 2.42}, "gap": 4.0}, "one-shot HSE06": {"top": {"ionisation_energy": 8.17, "electron_affinity": 2.99}, "bottom": {"ionisation_energy": 7.19, "electron_affinity": 2.01}, "gap": 5.18}, "HSE06": {"top": {"ionisation_energy": 8.16, "electron_affinity": 3.02}, "bottom": {"ionisation_energy": 7.22, "electron_affinity": 2.08}, "gap": 5.14}}, "the_crystal's_edges": {"r²SCAN+rVV10": {"top": {"ionisation_energy": 7.76, "electron_affinity": 2.75}, "bottom": {"ionisation_energy": 6.78, "electron_affinity": 1.78}, "gap": 5.01}, "one-shot HSE06": {"top": {"ionisation_energy": 8.51, "electron_affinity": 2.24}, "bottom": {"ionisation_energy": 7.54, "electron_affinity": 1.27}, "gap": 6.27}, "HSE06": {"top": {"ionisation_energy": 8.47, "electron_affinity": 2.3}, "bottom": {"ionisation_energy": 7.54, "electron_affinity": 1.36}, "gap": 6.18}}, "a_triplet's_energy_over_this_state_in_r²SCAN+rVV10": "about 4.7. "}, "r²SCAN+rVV10_structure": {"about": "Coordinations are Hoppe's effective ones, with their weighted bond lengths. An anion's charge is Bader's, with its hydrogens'. A face's anions are those down to 1.2 Å under its outer layer of cations.", "space_group_within_0.05_A": "P1", "its_cut_leaves_two_like_faces": false, "the_crystal": {"coordination": 6.8, "bond_A": 2.131, "bader_charge_e": 2.66, "anions": ["4 O on 3 cations at 2.10 Å, -1.32 e", "4 O on 4 cations at 2.17 Å, -1.34 e"]}, "layers_of_cations_from_the_top": {"coordination": [5.8, 6.7, 6.8, 6.8, 6.9, 5.5], "bond_A": [2.086, 2.133, 2.132, 2.132, 2.139, 2.059], "bader_charge_e": [2.64, 2.66, 2.66, 2.66, 2.66, 2.63]}, "spacings_between_them_A": [2.493, 2.529, 2.504, 2.501, 2.381], "their_changes_from_the_crystal's_percent": [-1.0, 0.4, -0.6, -0.7, -5.5], "each_face's_anions_and_any_foreign_ones_inside": {"top": ["1 F on 2 cations at 2.13 Å, -0.76 e", "1 O on 2 cations at 1.98 Å, -1.21 e", "2 O on 3 cations at 2.16 Å, -1.35 e"], "bottom": ["1 F on 2 cations at 2.24 Å, -0.78 e", "1 O on 2 cations at 2.01 Å, -1.29 e", "1 O on 3 cations at 2.16 Å, -1.25 e", "2 O on 4 cations at 2.18 Å, -1.34 e"]}, "cell_A": [[5.015, 0.0, 0.0], [0.0, 5.225, 0.0], [0.0, 0.0, 29.0]], "fractional_positions": {"F": "0.4694 0.2787 0.7581; 0.4342 0.2188 0.2419", "O": "0.5073 0.7817 0.7550; 0.9247 0.3699 0.6972; 0.0578 0.8644 0.6939; 0.4523 0.2385 0.6724; 0.5359 0.7416 0.6695; 0.9205 0.1284 0.6067; 0.0762 0.6284 0.6064; 0.4575 0.2638 0.5861; 0.5419 0.7628 0.5850; 0.0789 0.8745 0.5207; 0.9232 0.3726 0.5203; 0.4572 0.2384 0.4991; 0.5448 0.7394 0.4980; 0.0870 0.6213 0.4364; 0.9188 0.1238 0.4341; 0.4567 0.2591 0.4129; 0.5475 0.7603 0.4103; 0.0894 0.8846 0.3544; 0.8967 0.4002 0.3534; 0.4315 0.2496 0.3275; 0.5316 0.7438 0.3204; 0.8712 0.0999 0.2827; 0.0688 0.6300 0.2667", "Hf": "0.2919 0.5480 0.7150; 0.7014 0.0199 0.7150; 0.7413 0.4629 0.6301; 0.2627 0.9685 0.6280; 0.7300 0.0329 0.5419; 0.2714 0.5342 0.5417; 0.7350 0.4642 0.4556; 0.2672 0.9673 0.4554; 0.2676 0.5349 0.3708; 0.7252 0.0376 0.3677; 0.7426 0.4507 0.2872; 0.2313 0.9685 0.2871"}}, "notes_on_the_results": {"doubts": ["The bare film leaves this phase, so the energy of the change from it includes that, and is only rough. "]}, "run_times": ["a crystal's r²SCAN+rVV10 relaxation in VASP, with steps from PET-MAD (12 atoms): 430 s on 8 vCPUs (AMD EPYC).", "a search of the faces with the learned potential PET-MAD, 5 runs (36 to 37 atoms): 128 to 597 s each on 16 vCPUs (AMD EPYC, Intel Xeon).", "a film's r²SCAN+rVV10 relaxation in VASP, with steps from PET-MAD, 11 runs (36 to 37 atoms): 500 to 2,202 s each on 16 vCPUs (AMD EPYC, Intel Xeon).", "relaxations with the learned potential PET-MAD, 3 runs (36 to 37 atoms): 36 to 85 s each on 8 vCPUs (AMD EPYC, Intel Xeon).", "a film's single points in VASP, in r²SCAN+rVV10, r²SCAN, PBEsol and the LDA, with Bader's charges by critic2, 2 runs (36 to 37 atoms): 494 to 592 s each on 16 vCPUs (AMD EPYC, Intel Xeon).", "a film's r²SCAN+rVV10 single point in VASP, as a triplet (37 atoms): 1,102 s on 16 vCPUs (AMD EPYC).", "a film's one-shot HSE06 single point in VASP, after one in r²SCAN+rVV10, 2 runs (36 to 37 atoms): 299 to 302 s each on 16 vCPUs (AMD EPYC).", "a film's HSE06 single point in VASP, after one in r²SCAN+rVV10, 2 runs (36 to 37 atoms): 1,267 to 1,822 s each on 32 vCPUs (AMD EPYC, Intel Xeon).", "a crystal's single points in VASP, in r²SCAN+rVV10, r²SCAN, PBEsol and the LDA, with Bader's charges by critic2, 2 runs (12 atoms): 144 to 257 s each on 8 vCPUs (AMD EPYC).", "a crystal's one-shot HSE06 single point in VASP, after one in r²SCAN+rVV10, 3 runs (12 atoms): 109 to 135 s each on 8 vCPUs (AMD EPYC).", "a crystal's HSE06 single point in VASP, after one in r²SCAN+rVV10 (12 atoms): 427 s on 16 vCPUs (AMD EPYC).", "a crystal's HSE06 single point in VASP, after one in r²SCAN+rVV10, 2 runs (12 atoms): 583 to 599 s each on 32 vCPUs (AMD EPYC).", "a crystal's r²SCAN+rVV10 relaxation in VASP, with steps from PET-MAD (12 atoms): 473 s on 16 vCPUs (AMD EPYC).", "a crystal's single points in VASP, in r²SCAN+rVV10, r²SCAN, PBEsol and the LDA, with Bader's charges by critic2 (12 atoms): 176 s on 16 vCPUs (AMD EPYC).", "a film's relaxation in VASP, with steps from PET-MAD, with no result: 3,354 s on 16 vCPUs (Intel Xeon).", "a molecule's r²SCAN+rVV10 relaxation in VASP, and its single points in the other functionals, 2 runs (2 to 3 atoms): 457 to 496 s each on 16 vCPUs (AMD EPYC)."]}